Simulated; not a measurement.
{"formula": "NbMn2Al5", "space_group": "I4/mmm", "property": "plasma frequency and Fermi velocity", "method": {"name": "r²SCAN", "program": "The DFT code and BoltzTraP2 26.3.1", "known_error": "In our tests on 28 metals, its plasma frequencies missed the measured ones by 13% in the median and were mostly too high, most of all in the magnets Fe and FeSn, at 1.7 and 2.6 times the measured."}, "notes": ["BoltzTraP2 interpolated the bands from 387 irreducible k-points. The sums over the Fermi surface are at 300 K, without spin–orbit coupling. The plasma frequency is Drude's, unscreened. All electrons are taken to have one mean free path λ, which isn't calculated. Correlations that make electrons heavier are left out.", "These are the figures of the magnetic order that is given, and can change much with that order.", "The remaining notes are on the crystal's structure and ground state.", "r²SCAN can give a metal moments that are too large, or that the real one lacks, and can choose the wrong order."], "structure": {"cell": {"a": 3.888, "c": 15.349}, "sites": [["Nb", "2a", 0, 0, 0], ["Mn", "4e", 0, 0, 0.2454], ["Al", "2b", 0, 0, 0.5], ["Al", "8g", 0, 0.5, 0.1369]], "relaxed_in": "r²SCAN", "starting_structure": "a calculated one from the Alexandria database"}, "values": {"plasma_frequency_eV": 2.93, "rms_fermi_velocity_1e5_m_per_s": 3.41, "resistivity_times_mean_free_path_1e-16_ohm_m2": 21.7, "lowest_plasma_frequency_eV": 2.53, "highest_plasma_frequency_eV": 3.12, "resistivity_times_mean_free_path_along_best_axis_1e-16_ohm_m2": 19.6, "resistivity_times_mean_free_path_along_worst_axis_1e-16_ohm_m2": 27.7, "spin_polarisation_of_current_percent": -8}, "ground_state": {"method": "r²SCAN", "program": "dft", "energy_above_hull_meV_per_atom": 35, "magnetic_order": "ferromagnetic"}, "notes_on_the_results": {"notes": ["The plasma frequency is 3.12 eV in the ab plane and 2.53 along c, with a root mean square of 2.93.", "The resistivity times λ is 19.6 × 10⁻¹⁶ Ω m² in the ab plane and 27.7 along c, with a harmonic mean of 21.7.", "The mean plasma frequency is 2.00 eV for the majority spin and 2.15 eV for the minority spin, which add in squares. In these sums the two spins have 0.12 and 0.29 states per eV and atom, with root-mean-square velocities of 4.26 and 2.98 × 10⁵ m/s. With one relaxation time, the current's spin polarisation is 8%, in favour of the minority spin."]}, "run_times": {"this_property": ["r²SCAN single point with band energies, 5 runs (8 atoms, 784 k-points, spin-polarised): from 9 s (bands at 65 k-points) to 18 s (bands at 320 k-points) on 16 vCPUs (AMD EPYC), summing to 69 s.", "BoltzTraP2, band interpolation and Boltzmann transport, 3 runs (8 atoms, 10 bands): from 4 s (65 irreducible k-points) to 5 s (387 irreducible k-points) on 4 vCPUs (Intel Xeon), summing to 14 s.", "Together these used 19 vCPU-minutes."]}}